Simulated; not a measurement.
{"formula": "Ni9O10", "space_group": "P-1", "property": "lattice thermal conductivity", "of": {"temperature_K": 600}, "method": {"name": "the phonons' Boltzmann equation with three-phonon, four-phonon and isotope scattering but none by spins, and wave-like tunnelling between branches, on forces from r²SCAN+U", "program": "The DFT code, phono3py 4.13 and FourPhonon 1.3, with our own scripts for the force constants", "known_error": "In our test of r²SCAN near 300 K on 44 crystals that are bonded in three dimensions, it lay typically 13% above single crystals' measured values and 50% above polycrystals', and one in ten was off by a factor of 2. None of those was a metal or a magnet, or held hydrogen."}, "notes": ["The conductivity is a mean over directions, for the perfect lattice as it is at 0 K, whether or not that survives to this temperature.", "The force constants were fitted to the forces in 70 randomly displaced supercells, with Born charges found by perturbation theory with PBEsol+U, on the crystal as relaxed in that, with a U of 6.2 eV on Ni.", "The forces are those of the antiferromagnetic state that was calculated, at 0 K. Heat that the spins carry is left out, and so is their scattering of phonons. That scattering would lower the lattice's part, above all where the spins are disordered. In our test at 300 K, MnF₂, MnO and MnTe, and NiO and Fe₂O₃ with a U, came out at 0.7 to 1.4 times their measured conductivities, but Cr₂O₃ at 3.4 times.", "The strongest bonds set the cubic forces' share, which says little of a loosely held atom.", "The carriers' medians are weighted by the heat that each mode carries, and that of the free path needn't be the product of the other two. These medians follow whichever modes still carry the heat, so more scattering can raise them.", "Branches are counted from the lowest at each wavevector.", "The phonons' mesh has 343 wavevectors, and a listed mode's share of the heat is that of all its equivalent wavevectors together. The modes nearest Γ also stand for the longer waves that the mesh misses, so their shares, and those of the lowest frequencies, depend on the mesh.", "Tunnelling between branches is in the conductivity, and is left out of the shares of the heat and of the medians.", "This cell is nearly made up of copies of a smaller one, whose branches it folds together, so tunnelling's share isn't settled. In our test, on structures that a learned potential relaxed and with its forces, practically pure MgO, Si and AlN in cells of 16 to 64 atoms got 11 to 25% less conductivity than in their own cells, and up to 22% of it counted as tunnelling, against under 1%.", "An element's sites are numbered in the order in which the structure lists them.", "The heat capacity and the diffusivity too are the vibrations' alone.", "Wavevectors q are in the reciprocal axes of the conventional cell.", "The remaining notes are on the crystal's structure and ground state.", "In our tests on oxides of divalent Mn or Ni, the gap in r²SCAN with a U was mostly too narrow, by up to 1.8 eV.", "r²SCAN+U can choose the wrong magnetic order, or give one to a crystal that really has none."], "values": {"conductivity_W_per_m_K": 5.8, "conductivity_by_axis_W_per_m_K": {"a": 6.1, "b": 6.3, "c": 5.0}, "isotopically_pure_conductivity_W_per_m_K": 5.8, "conductivity_in_100_nm_grains_W_per_m_K": 4.5, "conductivity_by_axis_within_one_100_nm_grain_W_per_m_K": {"a": 4.7, "b": 4.8, "c": 3.9}, "frequency_below_which_heat_is_carried_in_100_nm_grains_cm-1": {"50%": 99, "90%": 223}, "percent_of_heat_by_the_lowest_three_branches_in_100_nm_grains": 76, "lattice_thermal_diffusivity_mm2_per_s": 1.4, "isochoric_heat_capacity_MJ_per_m3_K": 4.13, "heat_carriers": {"median_free_path_nm": 24, "median_speed_km_per_s": 3.6, "median_lifetime_ps": 5.7, "percent_of_heat_capacity_that_carries_half_the_heat": 0.66}, "frequency_below_which_heat_is_carried_cm-1": {"50%": 84, "90%": 194}, "percent_of_heat_by_frequency_cm-1": {"0 to 50": 18, "50 to 100": 43, "100 to 150": 23, "150 to 200": 7, "200 to 250": 4, "250 to 300": 3, "over 300": 3}, "percent_of_heat_by_branch": {"1": 38, "2": 20, "3": 24, "4": 3, "5": 3, "6": 1, "7 to 57": 12}, "modes_that_carry_the_most_heat": [{"branch": 3, "at": "q = (0, 1/7, −1/7)", "equivalent_wavevectors": 2, "frequency_cm-1": 68, "speed_km_per_s": 6.8, "lifetime_ps": 16, "percent_of_heat": 3.3}, {"branch": 1, "at": "q = (0, 1/7, 0)", "equivalent_wavevectors": 2, "frequency_cm-1": 33, "speed_km_per_s": 3.7, "lifetime_ps": 44, "percent_of_heat": 2.9}, {"branch": 2, "at": "q = (1/7, −1/7, 0)", "equivalent_wavevectors": 2, "frequency_cm-1": 42, "speed_km_per_s": 3.8, "lifetime_ps": 33, "percent_of_heat": 2.6}, {"branch": 3, "at": "q = (1/7, 0, 0)", "equivalent_wavevectors": 2, "frequency_cm-1": 71, "speed_km_per_s": 6.9, "lifetime_ps": 8.7, "percent_of_heat": 2.2}, {"branch": 1, "at": "q = (1/7, 0, 0)", "equivalent_wavevectors": 2, "frequency_cm-1": 37, "speed_km_per_s": 3.7, "lifetime_ps": 24, "percent_of_heat": 1.8}, {"branch": 2, "at": "q = (1/7, −1/7, 1/7)", "equivalent_wavevectors": 2, "frequency_cm-1": 50, "speed_km_per_s": 3.7, "lifetime_ps": 30, "percent_of_heat": 1.8}, {"branch": 3, "at": "q = (1/7, 0, −1/7)", "equivalent_wavevectors": 2, "frequency_cm-1": 75, "speed_km_per_s": 6.6, "lifetime_ps": 7.7, "percent_of_heat": 1.7}, {"branch": 1, "at": "q = (0, 0, 1/7)", "equivalent_wavevectors": 2, "frequency_cm-1": 29, "speed_km_per_s": 3.8, "lifetime_ps": 26, "percent_of_heat": 1.6}], "heat_capacity_weighted_anharmonic_linewidth_percent_of_frequency": 3.5, "cubic_forces_at_classical_thermal_displacements_percent_of_harmonic": 24, "four_phonon_percent_of_heat_carrying_phonons_scattering": 7, "tunnelling_percent_of_conductivity": null}, "structure": {"cell": {"a": 5.072, "b": 5.848, "c": 6.625, "alpha": 102.81, "beta": 98.16, "gamma": 106.9}, "sites": [["Ni", "1a", 0, 0, 0], ["Ni", "2i", 0.1989, 0.8934, 0.392], ["Ni", "2i", 0.2031, 0.4035, 0.3935], ["Ni", "2i", 0.39, 0.7949, 0.7991], ["Ni", "2i", 0.4024, 0.3036, 0.8047], ["O", "2i", 0.1105, 0.9421, 0.7017], ["O", "2i", 0.1192, 0.4616, 0.6889], ["O", "2i", 0.3277, 0.8868, 0.1137], ["O", "2i", 0.3316, 0.3349, 0.1085], ["O", "2i", 0.4974, 0.2462, 0.5053]], "relaxed_in": "r²SCAN+U (U = 2.4 eV on Ni)", "starting_structure": "a calculated one from the Materials Project"}, "ground_state": {"method": "r²SCAN+U", "program": "dft", "energy_above_hull_meV_per_atom": 42, "magnetic_order": "antiferromagnetic"}, "notes_on_the_results": {"notes": ["The conductivity would be 7% higher without four-phonon scattering, and unchanged in the relaxation-time approximation.", "Our own correction for the longest sound waves, which phono3py's mesh samples poorly, gives 13% of the conductivity.", "The grains' walls are taken to scatter every phonon. The conductivity in grains includes 0.82 W/(m K) of tunnelling, which was calculated again with the walls' scattering added to the modes' widths. The values by axis within one grain include tunnelling.", "Tunnelling isn't calculated again for the mean values without four-phonon scattering and with one isotope of each element, but is held at 0.82 W/(m K).", "By the fitted force constants, the lowest optical mode at Γ is 155 cm⁻¹, with 90% of its kinetic energy on Ni (33% on Ni1 and 30% on Ni2) and 10% on O; and the lowest mode of the waves that double the cell, at q = (0, 0, 1/2), is 88 cm⁻¹, moving the atoms mostly along b, with 80% of its kinetic energy on Ni (31% on Ni2 and 28% on Ni3) and 20% on O. A mode can be low because its atoms are heavy, so these shares needn't show which atom is held most loosely.", "A separate calculation of its harmonic spectrum, by frozen waves, found no imaginary mode at its own wavevectors."]}, "run_times": {"this_property": ["Drawing of randomly displaced supercells: 5 s on 4 vCPUs (AMD EPYC).", "r²SCAN+U single point, 36 runs (spin-polarised): from 95 s (114 atoms, 2×2×2 k-mesh) to 8.4 min (190 atoms, 8 k-points) on 16 vCPUs, summing to 2.4 h.", "r²SCAN+U single point, 32 runs (spin-polarised): from 6 s (114 atoms, 2×2×2 k-mesh) to 11 s (190 atoms, 8 k-points) on one H100 GPU, summing to 4.5 min.", "r²SCAN+U single point, 6 runs (114 atoms, spin-polarised): from 5.5 min (8 k-points) to 15 min (2×2×2 k-mesh) on 4 vCPUs, summing to 46 min.", "PBEsol+U single point (38 atoms, 30 k-points, spin-polarised): 87 s on 4 vCPUs (Intel Xeon Platinum 8488C).", "PBEsol+U single point (38 atoms, 30 k-points, spin-polarised): 14 s on 16 vCPUs (Intel Xeon).", "PBEsol+U single point (38 atoms, 128 k-points, spin-polarised): 4 s on one H100 GPU.", "PBEsol+U search for the lowest filling of the orbitals (38 atoms, 9 k-points, spin-polarised, light settings): 29 s on 4 vCPUs (AMD EPYC 9R45).", "PBEsol+U relaxation (38 atoms, 50 k-points, spin-polarised, 6 steps): 74 s on 16 vCPUs (Intel Xeon).", "PBEsol+U single point with band energies, 2 runs (38 atoms, 128 k-points, spin-polarised): 58 s (bands at 59 k-points) and 1.7 min (bands at 205 k-points) on 16 vCPUs (AMD EPYC).", "PBEsol+U single point with band energies (38 atoms, 128 k-points, bands at 30 k-points, spin-polarised): 1.8 min on 4 vCPUs (AMD EPYC 9R45).", "PBEsol+U DFPT permittivity and Born charges with their ground state (38 atoms, 128 k-points, 128-point k-mesh for the field's response in a reduced basis, spin-polarised): 20 min on one H100 GPU.", "phono3py and FourPhonon, phonon Boltzmann transport with three-phonon scattering and randomly sampled four-phonon processes, after a fit of force constants to given forces (19 atoms, 343 three-phonon q-points): 14 min on 16 vCPUs (Intel Xeon).", "Together these used 47 vCPU-hours and 25 min of an H100."]}}